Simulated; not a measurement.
{"formula": "MgMn4O8", "space_group": "Pm", "property": "relaxed structure and formation energy", "method": {"name": "r²SCAN+U (U = 1.7 eV on Mn)", "program": "dft", "known_error": "On oxides and halides with a U in our tests, it missed measured formation enthalpies by 0.03 eV per atom and volumes by 1% on average. Its competing phases and elements may have used any of our builds. Put on one zero, their energies agreed within 0.13 meV per atom in nine of ten, but about one magnetic run in fifty ended in another state."}, "notes": ["A learned potential took the relaxation's first steps, and DFT finished it. No distortion of lower symmetry was looked for, except any that an order of spins or orbitals brings, so the crystal may be unstable against one.", "The hull is built from a list of measured and predicted phases of these elements, in the same method. Most of those were relaxed by a learned potential and then loosely by DFT, which in a few left the potential's cell as it was.", "The energies of the metals with a U, and of O₂, F₂ and Cl₂, each have a shift that is fitted to measured formation enthalpies.", "A label such as Mn1 counts that element's sites, in the structure's order.", "The formation energy is relative to hcp Mg, Mn's fitted energy and O₂'s fitted energy.", "Its gap is called direct or indirect in the zone of the magnetic cell, which is twice as large as the crystal's primitive cell and folds its bands.", "In our tests on oxides, the gap in r²SCAN with a U missed measured ones by 0.5 eV on average, and was about as often too wide as too narrow.", "r²SCAN+U can choose the wrong magnetic order, or give one to a crystal that really has none."], "caution": "Some of these results are doubtful; see the notes after them.", "values": {"formation_energy_eV_per_atom": -2.048, "energy_above_hull_meV_per_atom": 74, "band_gap_eV": 1.44, "gap_is_direct": false, "least_direct_gap_eV": 1.56, "density_g_per_cm3": 4.52, "volume_Å3_per_atom": 10.51, "magnetic_order": "antiferromagnetic", "kind_of_order_is_decided_in_this_method": true, "net_moment_μB_per_formula_unit": 0.0, "dimensions_of_bonding": 3, "is_polar": true, "nearest_neighbours_Å": {"Mn–O": 1.86, "Mg–O": 1.94}, "neighbours": {"Mg": "6 O at 1.94 to 2.23 Å [MgO₆ octahedron, uneven bonds, angles 73 to 116°]", "Mn1 and Mn4": "6 O at 1.86 to 1.96 Å [MnO₆ octahedron, angles 80 to 100°]", "Mn2": "6 O at 1.88 to 2.33 Å [MnO₆ octahedron, uneven bonds, angles 80 to 103°]", "Mn3": "6 O (4 at 1.91 to 1.92 and 2 at 2.25 to 2.32 Å) [MnO₆ octahedron, uneven bonds, angles 82 to 109°]", "O1": "3 Mn (2 at 1.92 and 1 at 1.93 Å) and 1 Mg at 2.20 Å", "O2": "3 Mn (2 at 1.91 and 1 at 2.33 Å) and 1 Mg at 1.94 Å", "O3 and O5": "3 Mn at 1.86 to 1.94 Å", "O4": "3 Mn (2 at 1.86 and 1 at 2.23 Å, the nearest two 100° apart)", "O6": "3 Mn (2 at 2.00 and 1 at 2.32 Å) and 2 Mg at 2.02 Å", "O7": "3 Mn (2 at 1.88 and 1 at 1.90 Å)", "O8": "3 Mn (2 at 1.96 and 1 at 2.25 Å, the nearest two 93° apart) and 2 Mg at 2.23 Å"}, "shortest_distances_of_other_pairs_Å": {"Mg–Mn": 2.75, "Mg–Mg": 2.85, "Mn–Mn": 2.85}, "lowest_mixture_of_other_formulas": [{"formula": "Mn5O8", "space_group": "C2/m", "share_of_atoms": 0.5, "formation_energy_eV_per_atom": -1.976, "structure_is_from": "the Materials Project"}, {"formula": "Mg2Mn3O8", "space_group": "R-3m", "share_of_atoms": 0.5, "formation_energy_eV_per_atom": -2.27, "structure_is_by_analogy": true}], "energy_above_that_mixture_meV_per_atom": 74}, "structure": {"cell": {"a": 5.282, "b": 2.854, "c": 9.072, "beta": 92.06}, "sites": [["Mg", "1a", 0, 0, 0], ["Mn", "1a", 0.0096, 0, 0.6975], ["Mn", "1a", 0.3667, 0, 0.2323], ["Mn", "1b", 0.4945, 0.5, 0.9202], ["Mn", "1b", 0.8497, 0.5, 0.4362], ["O", "1a", 0.2963, 0, 0.8351], ["O", "1a", 0.6398, 0, 0.0358], ["O", "1a", 0.7358, 0, 0.5632], ["O", "1a", 0.9887, 0, 0.3348], ["O", "1b", 0.1261, 0.5, 0.5829], ["O", "1b", 0.2057, 0.5, 0.1065], ["O", "1b", 0.5347, 0.5, 0.329], ["O", "1b", 0.8798, 0.5, 0.8221]], "relaxed_in": "r²SCAN+U (U = 1.7 eV on Mn)", "before_relaxation": {"source": "a calculated one from the Materials Project", "space_group": "Pm", "cell": {"a": 5.312, "b": 2.923, "c": 9.294, "beta": 91.86}, "sites": [["Mg", "1a", 0, 0, 0], ["Mn", "1a", 0.0045, 0, 0.6994], ["Mn", "1a", 0.3661, 0, 0.2309], ["Mn", "1b", 0.4925, 0.5, 0.9226], ["Mn", "1b", 0.8513, 0.5, 0.4367], ["O", "1a", 0.2896, 0, 0.8405], ["O", "1a", 0.6388, 0, 0.0369], ["O", "1a", 0.7322, 0, 0.5607], ["O", "1a", 0.997, 0, 0.3364], ["O", "1b", 0.125, 0.5, 0.5863], ["O", "1b", 0.2029, 0.5, 0.1049], ["O", "1b", 0.5315, 0.5, 0.3285], ["O", "1b", 0.8685, 0.5, 0.8229]]}}, "notes_on_the_results": {"notes": ["Through its 6 O, Mg shares a face with 1 Mn, edges with 2 Mg and 5 Mn, and corners with 5 Mn. Through its 6 O, each Mn shares a face with 0 to 1 Mg, edges with 0 to 4 Mg and 4 Mn, and corners with 0 to 3 Mg and 4 Mn (Mn–O–Mn 125 to 132°).", "Another structure of this formula, one from the Materials Project in space group R-3m, lies 23 meV per atom below the crystal. That structure has a formation energy of −2.072 eV per atom and 11.4 Å³ per atom, and is listed with 13 atoms in its primitive cell. On its own mesh of k-points, that structure's gap is 1.1 eV in r²SCAN+U (a full calculation may find another magnetic order, and a gap that differs by about 1 eV).", "Occupations of the d shells' natural orbitals, out of 1 for each spin, with U = 1.7 eV on Mn: Mn1, majority 0.99 × 3, 0.51, 0.49 and minority 0.33, 0.32, 0.13, 0.12, 0.11; Mn2, majority 0.99 × 3, 0.98, 0.44 and minority 0.25, 0.13, 0.09, 0.08, 0.07; Mn3, majority 1.00, 0.99 × 2, 0.97, 0.46 and minority 0.26, 0.14, 0.09, 0.08, 0.07; Mn4, majority 0.99 × 3, 0.50, 0.46 and minority 0.34, 0.31, 0.14 × 2, 0.11.", "The electrons with a U may settle in several states, and this is the lowest that a search found in this cell."]}, "run_times": {"relaxation_and_ground_state": ["The learned potential PET-OMat, first guess at the structure, which DFT may not use (13 atoms): 9 s on 4 vCPUs (AMD EPYC).", "r²SCAN+U single point, 13 runs (spin-polarised): from 11 s (26 atoms, 18 k-points, light settings) to 29 s (13 atoms, 100 k-points, light settings) on 4 vCPUs (Intel Xeon), summing to 3.9 min.", "r²SCAN+U single point, 32 runs (spin-polarised): from 8 s (26 atoms, 48 k-points, light settings) to 89 s (26 atoms, 160 k-points) on 16 vCPUs (Intel Xeon), summing to 10 min.", "r²SCAN+U search for the lowest filling of the orbitals, 2 runs (spin-polarised, light settings): 16 s (26 atoms, 12 k-points) and 42 s (13 atoms, 30 k-points) on 4 vCPUs (Intel Xeon).", "r²SCAN+U relaxation, 6 runs (spin-polarised): from 14 s (13 atoms, 72 k-points, 8 steps) to 38 s (26 atoms, 36 k-points, 6 steps) on 16 vCPUs (Intel Xeon), summing to 2.7 min.", "r²SCAN+U single point with band energies, 3 runs (26 atoms, 160 k-points, spin-polarised): from 61 s (bands at 15 k-points) to 2.1 min (bands at 67 k-points) on 16 vCPUs (Intel Xeon), summing to 4.5 min.", "Together these used 5.0 vCPU-hours."]}}